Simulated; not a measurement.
{"formula": "C15H18O2S", "space_group": "P2_1", "property": "relaxed structure and formation energy", "method": {"name": "r²SCAN+rVV10", "program": "dft", "known_error": "On molecular and organic crystals with hydrogen in our tests, none with a Hubbard U, it put 14 formation energies 0.1 eV per atom below their measured enthalpies, and made volumes 5% too small, on average. Its competing phases and elements may have used any of our builds. Put on one zero, their energies agreed within 0.13 meV per atom in nine of ten, but about one magnetic run in fifty ended in another state."}, "notes": ["The hull is built from a list of measured and predicted phases of these elements, in the same method. Most of those were relaxed by a learned potential and then loosely by DFT, which in a few left the potential's cell as it was.", "The formation energy leaves out zero-point energy, which matters with so much hydrogen.", "The cohesive energy is relative to free atoms, and not to free molecules.", "An organic compound can lie far above the hull and still keep, since its bonds change only over high barriers.", "The groups are judged by their atoms' distances, and leave out bonds to metals.", "A label such as C1 counts that element's sites, in the structure's order.", "The formation energy is relative to graphite, H₂ molecules, O₂ molecules and orthorhombic S₈.", "Our list of phases has no other structure of this formula, so none was compared.", "In a crystal of molecules, the gap in r²SCAN+rVV10 was typically 35 to 45% narrower than by G₀W₀ in our tests."], "structure": {"cell": {"a": 7.501, "b": 5.207, "c": 17.246, "beta": 97.36}, "sites": [["C", "2a", 0.0021, 0, 0.1498], ["C", "2a", 0.0307, 0.7083, 0.2651], ["C", "2a", 0.0885, 0.3945, 0.7822], ["C", "2a", 0.1243, 0.6688, 0.9042], ["C", "2a", 0.1582, 0.7708, 0.3231], ["C", "2a", 0.1642, 0.8685, 0.4929], ["C", "2a", 0.1925, 0.862, 0.5742], ["C", "2a", 0.2404, 0.0656, 0.4533], ["C", "2a", 0.291, 0.054, 0.6163], ["C", "2a", 0.301, 0.5289, 0.9274], ["C", "2a", 0.3402, 0.2581, 0.4951], ["C", "2a", 0.3629, 0.2533, 0.5763], ["C", "2a", 0.3759, 0.4298, 0.8546], ["C", "2a", 0.4036, 0.5706, 0.1521], ["C", "2a", 0.4489, 0.7958, 0.1244], ["H", "2a", 0.0148, 0.5075, 0.2484], ["H", "2a", 0.0088, 0.5857, 0.9962], ["H", "2a", 0.0447, 0.8374, 0.1164], ["H", "2a", 0.0824, 0.722, 0.4611], ["H", "2a", 0.1203, 0.5557, 0.7447], ["H", "2a", 0.1234, 0.1055, 0.1729], ["H", "2a", 0.1337, 0.7072, 0.6043], ["H", "2a", 0.1515, 0.8481, 0.8745], ["H", "2a", 0.2434, 0.6253, 0.3539], ["H", "2a", 0.2794, 0.3654, 0.9652], ["H", "2a", 0.3095, 0.0517, 0.6797], ["H", "2a", 0.2737, 0.4851, 0.1327], ["H", "2a", 0.3544, 0.8981, 0.0822], ["H", "2a", 0.3986, 0.6571, 0.9601], ["H", "2a", 0.3979, 0.5969, 0.8175], ["H", "2a", 0.4018, 0.4096, 0.4646], ["H", "2a", 0.4391, 0.4051, 0.6084], ["H", "2a", 0.5059, 0.9674, 0.8048], ["O", "2a", 0.0419, 0.7441, 0.9712], ["O", "2a", 0.251, 0.2631, 0.8106], ["S", "2a", 0.2103, 0.0878, 0.3501]], "relaxed_in": "r²SCAN+rVV10", "before_relaxation": {"source": "a measured one from the Crystallography Open Database", "space_group": "P2_1", "cell": {"a": 7.661, "b": 5.266, "c": 17.452, "beta": 97.89}, "sites": [["C", "2a", 0.0074, 0, 0.1501], ["C", "2a", 0.0383, 0.7195, 0.2666], ["C", "2a", 0.0793, 0.4018, 0.7818], ["C", "2a", 0.1193, 0.6631, 0.9041], ["C", "2a", 0.1619, 0.7837, 0.3243], ["C", "2a", 0.162, 0.8943, 0.4928], ["C", "2a", 0.1881, 0.8942, 0.5733], ["C", "2a", 0.2398, 0.0826, 0.4529], ["C", "2a", 0.2872, 0.0844, 0.6139], ["C", "2a", 0.2923, 0.5237, 0.9258], ["C", "2a", 0.3409, 0.2722, 0.4936], ["C", "2a", 0.3616, 0.2733, 0.5738], ["C", "2a", 0.3638, 0.4314, 0.8532], ["C", "2a", 0.4238, 0.5755, 0.1568], ["C", "2a", 0.4649, 0.793, 0.1274], ["H", "2a", 0.0234, 0.5438, 0.2551], ["H", "2a", 0.027, 0.5959, 0.9928], ["H", "2a", 0.0466, 0.8541, 0.1211], ["H", "2a", 0.0916, 0.7668, 0.4652], ["H", "2a", 0.1065, 0.5485, 0.749], ["H", "2a", 0.1127, 0.1016, 0.17], ["H", "2a", 0.138, 0.7632, 0.6007], ["H", "2a", 0.1437, 0.8217, 0.8759], ["H", "2a", 0.2267, 0.6524, 0.3528], ["H", "2a", 0.274, 0.3767, 0.9592], ["H", "2a", 0.3036, 0.0847, 0.6688], ["H", "2a", 0.3114, 0.5017, 0.141], ["H", "2a", 0.3782, 0.8699, 0.0905], ["H", "2a", 0.3791, 0.6387, 0.9553], ["H", "2a", 0.3841, 0.5827, 0.8209], ["H", "2a", 0.3952, 0.3998, 0.4665], ["H", "2a", 0.4275, 0.405, 0.6014], ["H", "2a", 0.4937, 0.9915, 0.8061], ["O", "2a", 0.0411, 0.7345, 0.9715], ["O", "2a", 0.239, 0.2688, 0.8088], ["S", "2a", 0.2109, 0.0999, 0.3505]]}}, "values": {"formation_energy_eV_per_atom": -0.116, "energy_above_hull_meV_per_atom": 187, "cohesive_energy_eV_per_atom": 4.74, "band_gap_eV": 3.45, "gap_is_direct": false, "least_direct_gap_eV": 3.53, "density_g_per_cm3": 1.3, "volume_Å3_per_atom": 9.28, "magnetic_order": "none", "covalent_groups_of_non_metals_per_formula_unit": {"C15H18O2S": 1}, "dimensions_of_bonding": 0, "is_polar": true, "nearest_neighbours_Å": {"H–O": 0.98, "C–H": 1.08, "C–C": 1.33, "C–O": 1.42, "C–S": 1.75}, "neighbours": {"C1 and C10": "2 H at 1.09 to 1.10 Å (107 to 108° apart) and 2 C at 1.52 to 1.53 Å (C–C–C 110 to 112°)", "C2, C6, C7, C9, C11 and C12": "1 H at 1.08 to 1.09 Å and 2 C at 1.33 to 1.49 Å (C–C–C 119 to 125°)", "C3, C4 and C13": "1 H at 1.10 Å, 1 O at 1.42 to 1.43 Å and 2 C at 1.49 to 1.53 Å", "C5": "1 H at 1.09 Å, 1 C at 1.33 Å and 1 S at 1.75 Å (C–C–S 123°)", "C8": "2 C at 1.40 Å (120° apart) and 1 S at 1.77 Å", "C14": "2 H at 1.08 Å (118° apart) and 1 C at 1.33 Å", "C15": "1 H at 1.09 Å and 2 C at 1.33 and 1.49 Å (C–C–C 126°)", "H1, H3, H4, H5, H6, H7, H8, H9, H10, H11, H12, H13, H14, H15, H16, H17 and H18": "1 C at 1.08 to 1.10 Å", "H2": "1 O at 0.98 Å, facing 1 O at 1.92 Å (O–H···O 169°)", "O1": "1 H at 0.98 Å and 1 C at 1.43 Å", "O2": "2 C at 1.42 and 1.43 Å (111° apart)", "S": "2 C at 1.75 and 1.77 Å (102° apart)"}, "lowest_mixture_of_other_formulas": [{"formula": "CH4", "space_group": "I-43m", "share_of_atoms": 0.486, "formation_energy_eV_per_atom": -0.258, "structure_is_from": "the Materials Project"}, {"formula": "C", "share_of_atoms": 0.319}, {"formula": "H2O", "space_group": "R-3", "share_of_atoms": 0.167, "formation_energy_eV_per_atom": -1.067, "structure_is_from": "the Materials Project"}, {"formula": "S", "share_of_atoms": 0.028}], "energy_above_that_mixture_meV_per_atom": 187}, "measured": ["Measured at 100 K: a = 7.661 Å, b = 5.266 Å, c = 17.452 Å and β = 97.89° (Journal of the American Chemical Society, 2012; COD 4118428). The relaxed volume is 4.2% smaller. In the measured cell, the relaxed fractional coordinates put every atom but H within 0.17 Å of its measured place, and every H within 0.31 Å. A measured place of H is often rough, above all where it was found with X-rays, which hardly see H and put it too near the atom that it is bonded to."], "notes_on_the_results": {"notes": ["DFT reaches this structure both by itself and after a learned potential has taken the relaxation's first steps. No distortion of lower symmetry was looked for, except any that an order of spins or orbitals brings, so the crystal may be unstable against one.", "The strongest bonds, judged by their lengths, form separate C₁₅H₁₈O₂S groups, and the shortest contact between those is H–O at 1.92 Å. Between atoms other than H it is O–O at 2.88 Å.", "No moments survive from a start with parallel spins.", "The band gap is indirect, from the zone-boundary point k = (0.5, 0, −0.5) to the zone-boundary point k = (0, 0, 0.5). The least direct gap lies at a point near k = (0.13, 0, 0). Here k is in the reciprocal axes of the conventional cell."]}, "run_times": {"relaxation_and_ground_state": ["The learned potential PET-MAD, first guess at the structure, which DFT may not use (72 atoms): 70 s on 4 vCPUs (AMD EPYC).", "r²SCAN+rVV10 single point, 2 runs (72 atoms, 18 k-points, spin-polarised): 14 to 38 s each on 16 vCPUs.", "r²SCAN+rVV10 relaxation, 4 runs (72 atoms): from 23 s (12 k-points, 7 steps) to 51 s (18 k-points, 13 steps) on 16 vCPUs (AMD EPYC), summing to 2.3 min.", "r²SCAN+rVV10 single point with band energies, 3 runs (72 atoms, 18 k-points): from 21 s (bands at 11 k-points) to 26 s (bands at 41 k-points) on 16 vCPUs (AMD EPYC), summing to 69 s.", "Together these used 73 vCPU-minutes."]}}